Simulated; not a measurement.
{"formula": "NH4Li(H2PO4)2", "space_group": "P2_1/c", "property": "orbital make-up of the electronic states", "method": {"name": "r²SCAN+rVV10, with Löwdin's projections of the states", "program": "our DFT code", "known_error": "In our tests on 61 crystals, our DFT code and VASP agreed within 0.05 eV on a centre and 1 point on a share nine times in ten, but another choice of orbitals often changes a share by 10 to 60% of itself, and typically moves a centre by 0.1 eV, or by 0.3 for an early metal's d and 0.7 for a metal's p."}, "notes": ["Our DFT code projects the states on free atoms' orbitals, made orthogonal by Löwdin's method, and our own script averages over energy, so counts and shares are approximate.", "A shell's centre is the mean energy of the middle 80% of its filled states, over all its element's atoms, and its marks are the means around their 10% and 90% points. Its count includes its share of the bonds, so a formally empty shell has one too.", "What a shell has below the lowest energy that is counted, as in the 2s bands of N, O and F, is left out, so its count can be short.", "Energies are from the valence-band top, and states are counted down to −12 eV. A shell may have gaps between its marks, so its centre is a mean and needn't be a level. Weight in a distant band can pull a mark far out, and the centre too.", "The shares of the highest filled and the lowest empty state are means over any states that are degenerate with them. Those within 0.3 eV can differ, since a flatter band nearby can outweigh that state.", "The remaining notes are on the crystal's structure and ground state.", "The gap in r²SCAN+rVV10 is typically 20 to 30% too narrow, by our tests."], "caution": "Some of these results are doubtful; see the notes after them.", "structure": {"cell": {"a": 7.692, "b": 12.565, "c": 7.468, "beta": 102.61}, "sites": [["Li", "4e", 0.166, 0.1012, 0.193], ["P", "4e", 0.1848, 0.1623, 0.5878], ["P", "4e", 0.2457, 0.5801, 0.4623], ["O", "4e", 0.0121, 0.108, 0.6221], ["O", "4e", 0.075, 0.5558, 0.3249], ["O", "4e", 0.1355, 0.2239, 0.0266], ["O", "4e", 0.2068, 0.6825, 0.5743], ["O", "4e", 0.2689, 0.1016, 0.4539], ["O", "4e", 0.3177, 0.0068, 0.0977], ["O", "4e", 0.3252, 0.1613, 0.7772], ["O", "4e", 0.394, 0.6183, 0.362], ["N", "4e", 0.3624, 0.6229, 0.9604], ["H", "4e", 0.0393, 0.0405, 0.6989], ["H", "4e", 0.0765, 0.7006, 0.5466], ["H", "4e", 0.2689, 0.1822, 0.8795], ["H", "4e", 0.3184, 0.6738, 0.0475], ["H", "4e", 0.3114, 0.5479, 0.9705], ["H", "4e", 0.3179, 0.6495, 0.8286], ["H", "4e", 0.4957, 0.0724, 0.1145], ["H", "4e", 0.4995, 0.1194, 0.5068]], "relaxed_in": "r²SCAN+rVV10", "starting_structure": "a calculated one from the Materials Project"}, "values": {"filled_shells": {"P 3p": {"electrons_per_atom": 1.1, "centre_eV": -4.98, "lower_mark_eV": -7.7, "upper_mark_eV": -2.3}, "O 2p": {"electrons_per_atom": 5.0, "centre_eV": -2.68, "lower_mark_eV": -7.0, "upper_mark_eV": -0.4}, "N 2p": {"electrons_per_atom": 4.2, "centre_eV": -6.42, "lower_mark_eV": -6.9, "upper_mark_eV": -4.1}, "H 1s": {"electrons_per_atom": 0.4, "centre_eV": -6.8, "lower_mark_eV": -8.5, "upper_mark_eV": -4.9}}, "shares_within_0.3_eV_of_the_valence_band_top_percent": {"O 2p": 98, "N 2p": 1, "the rest": 1}, "shares_within_0.3_eV_of_the_conduction_band_bottom_percent": {"H 1s": 26, "O 2p": 3, "the rest": 71}, "shares_of_the_highest_filled_state_percent": {"O 2p": 98, "the rest": 1}, "shares_of_the_lowest_empty_state_percent": {"H 1s": 26, "O 2p": 2, "the rest": 72}}, "ground_state": {"method": "r²SCAN+rVV10", "program": "our DFT code", "energy_above_hull_meV_per_atom": 0, "magnetic_order": "none"}, "notes_on_the_results": {"notes": ["The rest of the states lies in shells that aren't named, such as most elements' outer s, or in no orbital, as between the atoms. At the conduction-band bottom it is so large that the named shells are a poor description. Most metals' empty p shells aren't projected on, so their neighbours' counts and shares take in part of that weight."]}, "run_times": {"this_property": ["Our DFT code, r²SCAN+rVV10 single point with density of states (80 atoms, 48 k-points, 320-point k-mesh for the density of states): 2.6 min on 16 vCPUs (AMD EPYC)."]}}